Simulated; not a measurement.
{"formula": "Ni5InAs", "space_group": "P4/mmm", "property": "band gap", "method": {"name": "HSE06, without phonons or spin–orbit coupling, but for the values that name the coupling", "program": "dft", "known_error": "In our tests HSE06 closed several narrow gaps, of up to 0.3 eV, and an optical one of 0.75 eV. A zero can also be false where the real crystal has a lower symmetry."}, "values": {"band_gap_eV": 0.0, "band_gap_with_spin_orbit_eV": 0.0}, "structure": {"cell": {"a": 3.72, "c": 6.47}, "sites": [["Ni", "1a", 0, 0, 0], ["Ni", "4i", 0, 0.5, 0.2867], ["In", "1c", 0.5, 0.5, 0], ["As", "1b", 0, 0, 0.5]], "relaxed_in": "r²SCAN", "starting_structure": "a calculated one, made by putting other elements into a structure from the Materials Project or the Crystallography Open Database and relaxing it with the learned potential PET-OMat"}, "ground_state": {"method": "r²SCAN", "program": "dft", "energy_above_hull_meV_per_atom": 2, "band_gap_eV": 0.0, "magnetic_order": "none"}, "notes_on_the_results": {"notes": ["When HSE06 is made self-consistent with spin–orbit coupling, there is still no gap."]}, "run_times": {"this_property": ["HSE06 single point with band energies (7 atoms, 245 k-points, bands at 6 k-points): 65 s on 16 vCPUs (AMD EPYC).", "r²SCAN+SOC single point with band energies (7 atoms, 294 k-points, with a search for the band edges over many further k-points): 12 s on 16 vCPUs (AMD EPYC).", "HSE06+SOC single point with band energies (7 atoms, 245 k-points, bands at 4 k-points): 1.7 min on 16 vCPUs (AMD EPYC).", "Together these used 48 vCPU-minutes."]}}